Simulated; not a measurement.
{"formula": "HgTe", "space_group": "Fm-3m", "property": "surface energy and work function", "of": {"face": "(1 1 0)", "termination": "HgTe, with HgTe at 2.14 Å beneath it as cut"}, "method": {"name": "r²SCAN+rVV10 on a slab", "program": "dft", "known_error": "In our r²SCAN tests, work functions were 0.2 eV too low on average and up to 0.7 (37 faces of 16 crystals), and five elements' mean surface energies within 21% of measurement; compounds' are untested."}, "notes": ["The surface stress is rough: in our test on one face of a metal, it went from 0.8 to 1.9 N/m with the mesh and the thickness.", "The cut breaks 15.5 Hg–Te (3.02 Å) bonds per nm², for the two new faces together.", "The slab is bare and stoichiometric. A learned potential (PET-OMat) chose its cut and starting positions, from which r²SCAN+rVV10 relaxed it. A reconstruction may have been missed, and no other thickness was tried.", "The values leave out spin–orbit coupling.", "The remaining notes are on the crystal's structure and ground state.", "A real form can lie above another if it is made at high pressure or temperature. DFT can also misrank two forms, as r²SCAN puts rutile above anatase, and hcp Co above bcc."], "caution": "The crystal's structure or ground state is in some doubt; see the notes after the results.", "structure": {"cell": {"a": 6.045}, "sites": [["Hg", "4a", 0, 0, 0], ["Te", "4b", 0.5, 0.5, 0.5]], "relaxed_in": "r²SCAN+rVV10", "starting_structure": "a calculated one from the Materials Project", "slab": {"atoms": 14, "thickness_A": 15.0, "surface_cell": {"a": 4.27, "b": 6.04, "gamma": 90.0}}}, "values": {"surface_energy_J_per_m2": 0.55, "work_function_eV": 4.97, "tensile_surface_stress_averaged_over_directions_N_per_m": 0.6, "outer_atoms_move_out_from_slab_middle_A": {"Te": 0.01, "Hg": -0.17}}, "measured": ["Measured on HgTe (F-43m): work function 5.9 eV."], "ground_state": {"method": "r²SCAN+rVV10", "program": "dft", "energy_above_hull_meV_per_atom": 94, "magnetic_order": "none"}, "notes_on_the_results": {"notes": ["Another cut of this face gives 0.53 J/m².", "The remaining notes are on the crystal's structure and ground state.", "The crystal's relaxation moved far from the starting structure.", "The crystal's relaxation began in space group Cmcm with 4 atoms in the primitive cell, and ended within 0.03 Å of the higher symmetry of space group Fm-3m.", "The crystal lies 94 meV per atom above another structure of this formula, a measured one (COD 1537778) in space group F-43m."]}, "run_times": {"this_property": ["The learned potential PET-OMat, first guess at the structure, which DFT may not use (2 atoms): 11 s on 4 vCPUs (AMD EPYC).", "The learned potential PET-OMat, screening and relaxations of candidate slabs, 4 runs (at most 112 atoms): from 34 s (1 face) to 2.1 min (8 faces) on 16 vCPUs (AMD EPYC), summing to 5.6 min.", "r²SCAN+rVV10 relaxation in a fixed cell, 5 runs (cell with vacuum): from 13 s (10 atoms, 81 k-points, 5 steps) to 85 s (48 atoms, 18 k-points, 6 steps) on 16 vCPUs (AMD EPYC), summing to 3.4 min.", "r²SCAN+rVV10 single point, 5 runs: from 19 s (14 atoms, 117 k-points, cell with vacuum) to 56 s (48 atoms, 36 k-points, cell with vacuum) on 16 vCPUs (AMD EPYC), summing to 2.9 min.", "r²SCAN+rVV10 single point, 5 runs: from 24 s (10 atoms, 169 k-points, cell with vacuum) to 72 s (4 atoms, 1,953 k-points) on 4 vCPUs (AMD EPYC), summing to 3.9 min.", "Together these used 3.5 vCPU-hours.", "These runs were for 5 cuts of its faces together."]}}